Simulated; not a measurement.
{"formula": "InCr4S8", "space_group": "F-43m", "property": "relaxed structure and formation energy", "method": {"name": "r²SCAN", "program": "dft", "known_error": "On magnetic metals in our tests, it missed measured formation enthalpies by 0.08 eV per atom and volumes by 2% on average. Its competing phases and elements may have used any of our builds. Put on one zero, their energies agreed within 0.13 meV per atom in nine of ten, but about one magnetic run in fifty ended in another state."}, "notes": ["A learned potential took the relaxation's first steps, and DFT finished it. No distortion of lower symmetry was looked for, except any that an order of spins or orbitals brings, so the crystal may be unstable against one.", "The hull is built from a list of measured and predicted phases of these elements, in the same method. Most of those were relaxed by a learned potential and then loosely by DFT, which in a few left the potential's cell as it was.", "In our tests the cohesive energies of 22 transition metals missed by 0.4 eV per atom on average, and a compound carries its elements' errors in proportion.", "The states at the Fermi level are averaged over about 0.1 eV.", "A label such as S1 counts that element's sites, in the structure's order.", "Our list of phases has no other structure of this formula, so none was compared.", "Without a U, r²SCAN can turn an insulating sulfide or selenide with moments into a metal, as r²SCAN did GaV₄S₈ in our tests, though most such metals had no gap in HSE06 either.", "r²SCAN can give a metal moments that are too large, or that the real one lacks, and can choose the wrong order."], "structure": {"cell": {"a": 10.071}, "sites": [["In", "4a", 0, 0, 0], ["Cr", "16e", 0.3827, 0.3827, 0.3827], ["S", "16e", 0.1397, 0.1397, 0.1397], ["S", "16e", 0.6165, 0.6165, 0.6165]], "relaxed_in": "r²SCAN", "before_relaxation": {"source": "a calculated one, made by putting other elements into a structure from the Materials Project or the Crystallography Open Database and relaxing it with the learned potential PET-OMat", "space_group": "F-43m", "cell": {"a": 10.101}, "sites": [["In", "4a", 0, 0, 0], ["Cr", "16e", 0.3829, 0.3829, 0.3829], ["S", "16e", 0.141, 0.141, 0.141], ["S", "16e", 0.6151, 0.6151, 0.6151]]}}, "values": {"formation_energy_eV_per_atom": -0.931, "energy_above_hull_meV_per_atom": 20, "cohesive_energy_eV_per_atom": 4.01, "band_gap_eV": 0.0, "states_at_fermi_level_per_eV_per_atom": 0.76, "unenhanced_sommerfeld_coefficient_mJ_per_K2_per_mol_of_atoms": 1.8, "density_g_per_cm3": 3.77, "volume_Å3_per_atom": 19.64, "magnetic_order": "ferromagnetic", "kind_of_order_is_decided_in_this_method": true, "net_moment_μB_per_formula_unit": 11.0, "dimensions_of_bonding": 3, "is_polar": false, "nearest_neighbours_Å": {"Cr–S": 2.35, "In–S": 2.44}, "neighbours": {"In": "4 S at 2.44 Å [InS₄ tetrahedron]", "Cr": "6 S (3 at 2.35 and 3 at 2.47 Å) [CrS₆ octahedron, angles 79 to 95°]", "S1": "1 In at 2.44 Å and 3 Cr at 2.47 Å", "S2": "3 Cr at 2.35 Å"}, "shortest_distances_of_other_pairs_Å": {"Cr–Cr": 3.34}, "lowest_mixture_of_other_formulas": [{"formula": "Cr2S3", "space_group": "R-3", "share_of_atoms": 0.769, "formation_energy_eV_per_atom": -1.044, "structure_is_from": "the Materials Project"}, {"formula": "In2S3", "space_group": "I4_1/amd", "share_of_atoms": 0.192, "formation_energy_eV_per_atom": -0.767, "structure_is_from": "the Materials Project"}, {"formula": "S", "share_of_atoms": 0.038}], "energy_above_that_mixture_meV_per_atom": 20}, "notes_on_the_results": {"notes": ["Through its 4 S, In shares corners with 12 Cr. Through its 6 S, Cr shares edges with 6 Cr, and corners with 3 In.", "The formation energy is relative to tetragonal In, antiferromagnetic bcc Cr and orthorhombic S₈.", "The relaxed crystal is itself among the listed phases, one built by analogy with a form of GaCr₄S₈.", "Its Fermi level lies less than 0.1 eV below a gap of about 0.8 eV, with 1 hole between them for every 13 atoms."]}, "run_times": {"relaxation_and_ground_state": ["r²SCAN single point, 13 runs (13 atoms): from 12 s (4×4×4 k-mesh, spin-polarised) to 28 s (7×7×7 k-mesh, spin-polarised) on 4 vCPUs (AMD EPYC), summing to 4.0 min.", "r²SCAN single point, 7 runs (spin-polarised): from 12 s (26 atoms, 108 k-points, light settings) to 27 s (26 atoms, 256 k-points) on 16 vCPUs (AMD EPYC), summing to 1.8 min.", "r²SCAN relaxation, 3 runs: from 12 s (13 atoms, 6×6×6 k-mesh, 7 steps) to 31 s (26 atoms, 108 k-points, spin-polarised, 5 steps) on 16 vCPUs (AMD EPYC), summing to 56 s.", "r²SCAN single point with band energies, 2 runs (13 atoms, 8×8×8 k-mesh, spin-polarised): 12 s (bands at 2 k-points) and 23 s (bands at 47 k-points) on 16 vCPUs (AMD EPYC).", "Together these used 70 vCPU-minutes."]}}